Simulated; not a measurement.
{"formula": "V3PdPt4", "space_group": "Pmmm", "property": "electric field gradients and quadrupole couplings", "method": {"name": "r²SCAN", "program": "our DFT code", "known_error": "These runs use our DFT code's usual PAW data, as the ground state did."}, "notes": ["The gradients are for atoms at rest. Vzz is the tensor's principal value of largest size. A coupling is the size of eQVzz/h, for the isotope's tabulated quadrupole moment Q (Stone, IAEA, INDC(NDS)-0833, 2021). A site's number counts its element's sites in the structure's order.", "Spin–orbit coupling is left out, which can move the gradients at and beside Pt. In our tests it moved some heavy elements' by next to nothing, and Bi's in Bi₂Se₃ by over half.", "The gradients are those of the magnetic state, whose order, uneven filling of the orbitals or slight distortion can give a site a gradient or an asymmetry that the structure's symmetry forbids. Where it makes a site's atoms differ, the largest is given. An NQR line leaves out the hyperfine field of that order, which would split it.", "The remaining notes are on the crystal's structure and ground state.", "r²SCAN can give a metal moments that are too large, or that the real one lacks, and can choose the wrong order.", "r²SCAN's large moments on V made several metals' volumes over 5% too large in our tests."], "caution": "Some of these results are doubtful; see the notes after them.", "values": {"sites": {"V1": {"Vzz_1e21_V_per_m2": -1.3, "asymmetry": 0.54, "isotope": "51V", "quadrupole_coupling_size_MHz": 1.63, "highest_NQR_line_MHz": 0.339}, "V2": {"Vzz_1e21_V_per_m2": 3.19, "asymmetry": 0.03, "isotope": "51V", "quadrupole_coupling_size_MHz": 4.01, "highest_NQR_line_MHz": 0.859}, "Pd": {"Vzz_1e21_V_per_m2": -4.74, "asymmetry": 0.25, "isotope": "105Pd", "quadrupole_coupling_size_MHz": 75.6, "highest_NQR_line_MHz": 22.4}, "Pt1": {"Vzz_1e21_V_per_m2": 1.41, "asymmetry": 0.84, "Vzz_axis": "along a"}, "Pt2": {"Vzz_1e21_V_per_m2": -7.1, "asymmetry": 0.01, "Vzz_axis": "along a"}, "Pt3": {"Vzz_1e21_V_per_m2": 7.03, "asymmetry": 0.4, "Vzz_axis": "along b"}}}, "structure": {"cell": {"a": 3.877, "b": 3.867, "c": 7.749}, "sites": [["V", "1a", 0, 0, 0], ["V", "2s", 0.5, 0, 0.2475], ["Pd", "1c", 0, 0, 0.5], ["Pt", "1f", 0.5, 0.5, 0], ["Pt", "1h", 0.5, 0.5, 0.5], ["Pt", "2r", 0, 0.5, 0.245]], "relaxed_in": "r²SCAN", "starting_structure": "a calculated one from the Alexandria database"}, "ground_state": {"method": "r²SCAN", "program": "our DFT code", "energy_above_hull_meV_per_atom": 40, "magnetic_order": "antiferromagnetic"}, "notes_on_the_results": {"notes": ["At Pt1, a coarser mesh of k-points changes the gradient by 8%.", "By Löwdin's projections in our DFT code, Pt1's d orbitals hold 8.89 electrons, and dxy + dx²−y² − (dxz + dyz)/2 − dz² is 0.00, with z along the axis of Vzz; Pt2's d orbitals hold 8.97 electrons, and dxy + dx²−y² − (dxz + dyz)/2 − dz² is +0.01, with z along the axis of Vzz; Pt3's d orbitals hold 8.93 electrons, and dxy + dx²−y² − (dxz + dyz)/2 − dz² is −0.02, with z along the axis of Vzz. These counts move charge from anions to cations, so they compare only between sites with like neighbours, and to about 0.03 electron. A positive imbalance makes Vzz more positive, but uneven p orbitals, which aren't counted, often outweigh it.", "The gradient at Pd, Pt1, Pt2 and Pt3 is what is left of large parts that cancel. In our repeats of gradients over 0.3 × 10²¹ V/m² that passed our other checks, our DFT code's and VASP's sizes differed by over a quarter at 3 of 36 sites of Pd.", "At V1, V2 and Pd, a coarser mesh of k-points may change the gradient by up to a quarter, or by 0.04 × 10²¹ V/m² where it is small.", "We haven't compared a gradient at Pt1, Pt2 and Pt3 with measurement, so the known error doesn't cover it.", "Where the asymmetry is near 1, Vzz's sign and axis say little.", "The remaining notes are on the crystal's structure and ground state.", "In its magnetic order, a distortion shifts atoms by up to 0.02 Å, which is averaged out in the structure that is given."]}, "run_times": {"this_property": ["Our DFT code, r²SCAN single point with electric field gradients (16 atoms, 864 k-points, spin-polarised): 5.2 min on 16 vCPUs (Intel Xeon).", "Our DFT code, r²SCAN single point with electric field gradients on a coarser k-mesh as a check (16 atoms, 400 k-points, spin-polarised): 3.3 min on 16 vCPUs (Intel Xeon).", "Our DFT code, r²SCAN single point (16 atoms, 400 k-points, spin-polarised): 83 s on 16 vCPUs (AMD EPYC).", "Together these used 2.6 vCPU-hours."]}}